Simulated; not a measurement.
{"formula": "SbClF3", "space_group": "Pm", "property": "spin–orbit splittings at the band edges", "method": {"name": "r²SCAN with spin–orbit coupling", "program": "dft", "known_error": "In our tests on 11 semiconductors with no atom heavier than tellurium, r²SCAN's split-off energies were typically 5% under the measured ones (in Carrier and Wei, arXiv:cond-mat/0403409), while its gaps are usually too narrow, and its spin splittings have had only one test against measurement (Sakano et al., arXiv:1205.3005)."}, "notes": ["The bands, and so the gap, were made self-consistent with spin–orbit coupling, with no atom moved.", "Coordinates of k are in the reciprocal axes of the conventional cell.", "The remaining notes are on the crystal's structure and ground state.", "The gap of a halide in r²SCAN+rVV10 is typically 25 to 35% too narrow, by our tests."], "caution": "The crystal's structure or ground state is in some doubt; see the notes after the results.", "structure": {"cell": {"a": 4.858, "b": 6.848, "c": 5.658, "beta": 98.77}, "sites": [["Sb", "1a", 0, 0, 0], ["Sb", "1b", 0.5151, 0.5, 0.0905], ["Cl", "1a", 0.2693, 0, 0.3668], ["Cl", "1b", 0.6822, 0.5, 0.5004], ["F", "1a", 0.7671, 0, 0.7061], ["F", "1b", 0.1438, 0.5, 0.172], ["F", "2c", 0.2167, 0.2014, 0.8821], ["F", "2c", 0.7522, 0.1938, 0.1048]], "relaxed_in": "r²SCAN+rVV10", "starting_structure": "a calculated one from the Alexandria database"}, "values": {"r²SCAN_gap_without_the_coupling_eV": 3.26, "r²SCAN_gap_with_the_coupling_eV": 3.26, "valence_top_at": "near k = (0.04, 0.49, −0.49)", "conduction_bottom_at": "zone-boundary point k = (0, 0.5, 0)", "valence_spin_splitting_meV": 4, "valence_spin_splitting_coefficient_α_eV_Å": "under 0.05", "conduction_spin_splitting_meV": 0, "conduction_spin_splitting_coefficient_α_eV_Å": 0.06}, "ground_state": {"method": "r²SCAN+rVV10", "program": "dft", "energy_above_hull_meV_per_atom": 49, "magnetic_order": "none"}, "notes_on_the_results": {"notes": ["Without the coupling, neither edge is a threefold level that lies clear of the other bands, so no split-off energy is given.", "Spins at the valence edge: the band's two branches lie 4.0 meV apart. The edge lies 0.060 Å⁻¹ from the zone-boundary point k = (0, 0.5, 0.5), where time reversal makes them meet, and under 1 meV higher than the band there. Near that point they have no splitting that is linear in k, or one with a coefficient under 0.05 eV Å. The fit gives about 0.035, which is too small to be resolved here.", "Spins at the conduction edge: the band's two branches lie within 1 meV of each other. Near the zone-boundary point k = (0, 0.5, 0) they part by 2αk, with a linear coefficient α of 0.06 eV Å along [0 1 0] and next to nothing across it. The spins keep mostly to one axis, roughly along [2 0 1]. Their component along it makes up 93% of their squared length, with each direction of k weighted by its splitting squared. Rashba's pattern makes up 45% of the spins' squared length, with the same weights.", "The remaining notes are on the crystal's structure and ground state.", "Started from a learned potential's guess instead, DFT relaxes the crystal into another form, with space group Pm and 19.25 Å³ per atom, which is 17 meV per atom lower, and which the energy above the hull doesn't count."]}, "run_times": {"this_property": ["r²SCAN single point, 2 runs (10 atoms): 39 s (224 k-points) and 55 s (60 k-points) on 4 vCPUs (Intel Xeon).", "r²SCAN single point with band energies (10 atoms, 60 k-points, bands at 129 k-points): 5 s on 16 vCPUs (AMD EPYC).", "r²SCAN single point with band energies, 2 runs (10 atoms, 60 k-points): 30 s (bands at 32 k-points) and 75 s (bands at 11 k-points) on 4 vCPUs (Intel Xeon).", "r²SCAN+SOC single point with band energies (10 atoms, 60 k-points, with a search for the band edges over many further k-points): 55 s on 16 vCPUs (Intel Xeon).", "Together these used 29 vCPU-minutes."]}}